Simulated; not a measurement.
{"formula": "Ba2Al2O5", "space_group": "Imma", "property": "quasiparticle band gap", "method": {"name": "G₀W₀ from r²SCAN, without phonons or spin–orbit coupling, but for the values that name the coupling", "program": "dft", "known_error": "In our tests on 25 oxides such as SnO₂, CaO and LaAlO₃, G₀W₀ from r²SCAN missed 12 measured band gaps by 0.4 eV on average, either way, and lay 0.3 above 13 edges of absorption."}, "notes": ["For the gap with spin–orbit coupling, each band edge is moved as the coupling moves it in r²SCAN.", "Excitons absorb light below this gap: by some tens of meV in a covalent semiconductor, by up to several tenths of an eV in an oxide, and by 1 to 4 eV where molecular ions or separate groups, such as NO₂⁻ or VO₄³⁻, hold them.", "The DFT code gives the quasiparticle levels, and our own scripts extrapolate them in plane waves and k-points and interpolate them onto a denser mesh of k-points.", "Coordinates of k are in the reciprocal axes of the conventional cell."], "caution": "Some of these results are doubtful; see the notes after them.", "values": {"band_gap_eV": 4.84, "gap_type": "direct, or nearly so", "valence_top_at": "Γ", "conduction_bottom_at": "Γ", "least_direct_gap_eV": 4.84, "numerical_error_eV": 0.11, "quasiparticle_weight_at_valence_top": 0.78, "quasiparticle_weight_at_conduction_bottom": 0.85, "gap_between_the_same_states_in_r²SCAN_eV": 3.22, "gap_between_the_same_states_with_bare_exchange_eV": 12.2, "band_gap_with_spin_orbit_eV": 4.84, "least_direct_gap_with_spin_orbit_eV": 4.84}, "structure": {"cell": {"a": 5.687, "b": 14.811, "c": 5.812}, "sites": [["Ba", "8h", 0, 0.1184, 0.5072], ["Al", "4a", 0, 0, 0], ["Al", "4e", 0, 0.25, 0.0748], ["O", "4c", 0.25, 0.25, 0.25], ["O", "8g", 0.25, 0.0063, 0.25], ["O", "8h", 0, 0.1399, 0.9576]], "relaxed_in": "r²SCAN", "starting_structure": "a guess, made by putting other elements into a known structure and scaling its cell"}, "ground_state": {"method": "r²SCAN", "program": "dft", "energy_above_hull_meV_per_atom": 141, "band_gap_eV": 3.22, "magnetic_order": "none"}, "notes_on_the_results": {"notes": ["Other k-points, in another valley or along a flat band, lie so near an edge in energy that whether the gap is direct is too close to tell. Taken at face value, the valence band is about as high at the zone-boundary point k = (0, 1, 0) as at Γ.", "On 32 k-points, with the screening and the empty bands cut off at 100 eV, G₀W₀'s gap is an unconverged 4.24 eV. Extrapolating the mesh, from 16 and 32 points, changes that by −0.01 eV. Extrapolating the basis, by runs with harder PAW files and cutoffs of up to 260 eV on a coarser mesh, and by a remainder that is fitted to higher cutoffs in small cells, changes it by +0.61 eV. The numerical error is about ±0.11 eV, mostly from the basis.", "Spin–orbit coupling changes r²SCAN's gap by under 0.02 eV.", "The remaining notes are on the crystal's structure and ground state.", "The crystal's relaxation began in space group Ima2 with 18 atoms in the primitive cell, and ended within 0.03 Å of the higher symmetry of space group Imma."]}, "run_times": {"this_property": ["G₀W₀@r²SCAN quasiparticle energies with their ground state, 4 runs (18 atoms): from 18 s (4 k-points, 612 bands, 100 eV screening cutoff) to 55 s (4 k-points, 1,250 bands, 165 eV screening cutoff) on 4 vCPUs, summing to 2.0 min.", "G₀W₀@r²SCAN quasiparticle energies with their ground state, 2 runs (18 atoms): 19 s (32 k-points, 612 bands, 100 eV screening cutoff) and 39 s (4 k-points, 2,402 bands, 260 eV screening cutoff) on 16 vCPUs (AMD EPYC).", "r²SCAN single point with band energies (18 atoms, 36 k-points, bands at 6 k-points): 10 s on 4 vCPUs (Intel Xeon).", "r²SCAN+SOC single point with band energies (18 atoms, 36 k-points, with a search for the band edges over many further k-points): 14 s on 16 vCPUs (AMD EPYC).", "Together these used 28 vCPU-minutes."]}}